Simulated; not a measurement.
{"formula": "Dy3NS3", "space_group": "Pnma", "property": "refractive index and optical absorption", "method": {"name": "r²SCAN by independent particles, moved to HSE06's gap, without excitons, local fields, phonons or spin–orbit coupling", "program": "our DFT code"}, "notes": ["The 4f electrons of Dy are held in the core, so every transition from or to them is missing, and the real crystal can absorb light below these onsets.", "The onsets share the error of HSE06's gap. In our tests on six semiconductors with 4f electrons in the core, HSE06's gap was narrower than the measured one, mostly an edge of absorption, by 0.35 eV on average and by up to 0.6.", "The remaining notes are on the crystal's structure and ground state.", "Dy is calculated as trivalent, with its 4f electrons held in the core, so their moment and levels are left out. Its PAW file is pslibrary's, regenerated with an added f projector that was set by agreement with VASP.", "The gap in r²SCAN is typically 20 to 30% too narrow, by our tests."], "caution": "The crystal's structure or ground state is in some doubt; see the notes after the results.", "values": {"refractive_index_at_long_wavelengths": 2.51, "electronic_permittivity": 6.3, "refractive_index_at_589_nm": 2.67, "refractive_index_at_589_nm_by_polarisation": {"along a": 2.67, "along b": 2.68, "along c": 2.66}, "birefringence_at_long_wavelengths": 0.016, "birefringence_at_589_nm": 0.019, "abbe_number": null, "onset_of_direct_absorption_at_1_per_μm_eV": 2.79, "onset_above_band_gap_eV": 0.53, "onset_of_direct_absorption_at_10_per_μm_eV": 3.48, "direct_absorption_at_589_nm_per_μm": 0, "efficiency_of_an_ideal_solar_cell_0.5_μm_thick_by_direct_absorption_percent": 6.8}, "structure": {"cell": {"a": 11.92, "b": 3.814, "c": 12.867}, "sites": [["Dy", "4c", 0.0486, 0.25, 0.1425], ["Dy", "4c", 0.065, 0.25, 0.6323], ["Dy", "4c", 0.2104, 0.25, 0.8591], ["N", "4c", 0.0335, 0.25, 0.7982], ["S", "4c", 0.0942, 0.25, 0.4015], ["S", "4c", 0.2764, 0.25, 0.1915], ["S", "4c", 0.3674, 0.25, 0.4902]], "relaxed_in": "r²SCAN", "starting_structure": "a calculated one from the Materials Project"}, "ground_state": {"method": "r²SCAN", "program": "our DFT code", "energy_above_hull_meV_per_atom": 6, "magnetic_order_without_4f_moments": "none"}, "notes_on_the_results": {"notes": ["Every transition is moved up by 0.52 eV, which makes the least direct gap 2.27 eV, as in HSE06. That is also its band gap.", "The transition across r²SCAN's least direct gap, at Γ, is forbidden or nearly so: its Kane energy 2|p|²/m is under 0.01 eV. The first transition at that point whose mean Kane energy is 1 eV or more lies 1.17 eV higher.", "Direct absorption that is under 1 per μm, but can still matter in a thick piece, begins at the least direct gap of 2.27 eV.", "Some polarisation reaches 1 per μm at 2.75 eV, and at 2.93 eV all of them do, a spread of 0.18 eV. By axis, it is first reached at 2.79 eV along a, 2.93 eV along b and 2.75 eV along c.", "Up to 9 eV, the mean ε₂, smoothed, has a peak of 9.3 at 6.0 eV.", "The mean index rises by 0.1528 from 656 to 486 nm, for an Abbe number of 10.9, which doesn't count, since the crystal absorbs at or near those wavelengths.", "Sunlight (AM1.5G) offers 9.5 mA/cm² above the band gap of 2.27 eV, of which a film 500 nm thick on a mirror, with no reflection at its front, absorbs 3.8. With only the radiative loss of a perfect absorber with that gap, a film's efficiency would be 6.8%.", "The remaining notes are on the crystal's structure and ground state.", "Learned potentials relaxed some other structures of this formula and put them higher, and DFT didn't calculate them, so one may still be lower."], "on_the_method": {"known_error": "We have no test with 4f electrons held in the core, and in our tests on 54 other crystals with direct gaps over 1.2 eV, it missed the refractive index measured below the gap by 3% on average."}}, "run_times": {"this_property": ["Our DFT code, HSE06 single point with band energies (28 atoms, 24 k-points, bands at 5 k-points): 7.3 min on 32 vCPUs (AMD EPYC).", "Our DFT code, r²SCAN single point with independent-particle optics, 2 runs (28 atoms, 32 k-points): 46 s (1 k-point for the optics, 106 empty bands) and 22 min (171 empty bands) on 4 vCPUs (AMD EPYC).", "Together these used 5.4 vCPU-hours."]}}